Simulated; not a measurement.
{"formula": "Sr5Fe5O14", "space_group": "Pmmm", "property": "magnetic ground state among collinear orders", "method": {"name": "r²SCAN+U (U = 2.5 eV on Fe)", "program": "dft", "known_error": "On oxides and halides with a U in our tests, it told rightly whether a magnet has a net moment or is an antiferromagnet in 158 of 184, missed measured ordered moments by 0.3 μB on average, and gave an order to 10 of 11 that really have none. Its competing phases and elements may have used any of our builds. Put on one zero, their energies agreed within 0.13 meV per atom in nine of ten, but about one magnetic run in fifty ended in another state."}, "notes": ["The moments are spins alone, and a site's is that within a sphere whose radius is about 0.4 of its atom's shortest bond.", "A label such as Fe1 counts that element's sites, in the structure's order.", "The polarisation is averaged over about 0.1 eV.", "Moments that are too large can reverse the polarisation's sign, as they do in iron."], "caution": "Some of these results are doubtful; see the notes after them.", "structure": {"cell": {"a": 3.816, "b": 7.755, "c": 19.467}, "sites": [["Sr", "2m", 0, 0.2344, 0], ["Sr", "4u", 0, 0.2447, 0.2008], ["Sr", "4u", 0, 0.2566, 0.3979], ["Fe", "1d", 0.5, 0, 0.5], ["Fe", "1h", 0.5, 0.5, 0.5], ["Fe", "2s", 0.5, 0, 0.1003], ["Fe", "2s", 0.5, 0, 0.3008], ["Fe", "2t", 0.5, 0.5, 0.104], ["Fe", "2t", 0.5, 0.5, 0.2996], ["O", "1b", 0.5, 0, 0], ["O", "1g", 0, 0.5, 0.5], ["O", "2p", 0.5, 0.2372, 0.5], ["O", "2q", 0, 0, 0.0998], ["O", "2q", 0, 0, 0.3014], ["O", "2r", 0, 0.5, 0.0832], ["O", "2r", 0, 0.5, 0.3007], ["O", "2s", 0.5, 0, 0.198], ["O", "2s", 0.5, 0, 0.4055], ["O", "2t", 0.5, 0.5, 0.1999], ["O", "2t", 0.5, 0.5, 0.4018], ["O", "4v", 0.5, 0.2507, 0.3003], ["O", "4v", 0.5, 0.2592, 0.0939]], "relaxed_in": "r²SCAN+U (U = 2.5 eV on Fe)", "starting_structure": "a calculated one from the Materials Project"}, "values": {"magnetic_order": "ferrimagnetic", "kind_of_order_is_decided_in_this_method": true, "net_moment_μB_per_formula_unit": 3.54, "magnetisation_T": 0.14, "site_moments_μB": {"Fe1": 2.67, "Fe2": 3.59, "Fe3": -3.59, "Fe4": 3.63, "Fe5": -3.5, "Fe6": 3.54, "O2": 0.1, "O3": 0.09, "O4": -0.09, "O5": 0.09, "O6": -0.09, "O7": 0.07, "O9": 0.09, "O10": -0.1, "O11": 0.05, "O12": 0.07, "O13": -0.1}, "spin_polarisation_at_fermi_level_percent": 28, "list_of_orders": [{"order": "the ground state's order (spins opposed in all of the Fe5–Fe6 pairs at 3.81 Å, none of the Fe1–Fe1 pairs at 3.83 Å, none of the Fe2–Fe2 pairs at 3.83 Å, none of the Fe1–Fe4 pairs at 3.85 Å, none of the Fe3–Fe3 pairs at 3.87 Å, none of the Fe1–Fe2 pairs at 3.89 Å and all of the Fe3–Fe4 pairs at 3.91 Å)", "energy_meV_per_magnetic_atom": -0.8}, {"order": "parallel spins", "energy_meV_per_magnetic_atom": 0}, {"order": "spins opposed in none of the Fe5–Fe6 pairs at 3.81 Å, none of the Fe1–Fe1 pairs at 3.83 Å, none of the Fe2–Fe2 pairs at 3.83 Å, none of the Fe1–Fe4 pairs at 3.85 Å, all of the Fe3–Fe3 pairs at 3.87 Å, none of the Fe1–Fe2 pairs at 3.89 Å and none of the Fe3–Fe4 pairs at 3.91 Å", "energy_meV_per_magnetic_atom": 2.8}, {"order": "spins opposed in all of the Fe5–Fe6 pairs at 3.81 Å, all of the Fe1–Fe1 pairs at 3.83 Å, all of the Fe2–Fe2 pairs at 3.83 Å, all of the Fe1–Fe4 pairs at 3.85 Å, all of the Fe3–Fe3 pairs at 3.87 Å, all of the Fe1–Fe2 pairs at 3.89 Å and all of the Fe3–Fe4 pairs at 3.91 Å", "energy_meV_per_magnetic_atom": 208}]}, "ground_state": {"method": "r²SCAN+U", "program": "dft", "energy_above_hull_meV_per_atom": 20}, "notes_on_the_results": {"notes": ["By their coarse meshes of k-points, the list's energies can be several meV off.", "Spins are opposed in all of the Fe5–Fe6 pairs at 3.81 Å and in none of the Fe1–Fe1 pairs at 3.82 Å. The pairs that O bridges at over 140° are Fe–O–Fe at 3.81 Å (156 to 180°), 2/11 opposed; Fe–O–Fe at 3.88 Å (170 to 180°), all parallel; and Fe–O–Fe at 3.90 Å (180°), 2/5 opposed.", "This is the lowest state found from 59 collinear starts. The list's distances and energies, per Fe, are from rougher runs with fewer k-points, on the structure relaxed from parallel spins. With the two compared states relaxed and with the full k-points, this state lies 7.3 meV per Fe below parallel spins. The list leaves out further states, from +4.3 up.", "The electrons with a U may settle in several states, and this is the lowest that a search found in this cell.", "The crystal comes out as a metal with its U, which suits insulators: a U favours moments, and an order of charges or orbitals that would open a gap can be missed."]}}